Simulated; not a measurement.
{"formula": "AgMn3Cr8S16", "space_group": "R3m", "property": "electric field gradients and quadrupole couplings", "method": {"name": "r²SCAN", "program": "dft", "known_error": "In our tests on 74 crystals, none a known magnet or with a U, 83 quadrupole couplings lay typically 10% from the measured ones, but small ones can be far off, and in four salts with nearly degenerate d orbitals Fe's Mössbauer splittings were mostly 1.6 to 3 times too large."}, "notes": ["The gradients are for atoms at rest. Vzz is the tensor's principal value of largest size. A coupling is the size of eQVzz/h, for the isotope's tabulated quadrupole moment Q (Stone, IAEA, INDC(NDS)-0833, 2021). A site's number counts its element's sites in the structure's order.", "The gradients are those of the magnetic state, whose order, uneven filling of the orbitals or slight distortion can give a site a gradient or an asymmetry that the structure's symmetry forbids. Where it makes a site's atoms differ, the largest is given. An NQR line leaves out the hyperfine field of that order, which would split it.", "The remaining notes are on the crystal's structure and ground state.", "Without a U, r²SCAN can turn an insulating sulfide or selenide with moments into a metal, as r²SCAN did GaV₄S₈ in our tests, though most such metals had no gap in HSE06 either.", "r²SCAN can give a metal moments that are too large, or that the real one lacks, and can choose the wrong order."], "caution": "Some of these results are doubtful; see the notes after them.", "structure": {"cell": {"a": 7.162, "c": 35.079}, "sites": [["Ag", "3a", 0, 0, 0.0001], ["Mn", "3a", 0, 0, 0.1252], ["Mn", "3a", 0, 0, 0.5006], ["Mn", "3a", 0, 0, 0.6257], ["Cr", "3a", 0, 0, 0.3141], ["Cr", "3a", 0, 0, 0.8126], ["Cr", "9b", 0.1651, 0.8349, 0.3961], ["Cr", "9b", 0.1661, 0.8339, 0.8961], ["S", "3a", 0, 0, 0.1931], ["S", "3a", 0, 0, 0.4332], ["S", "3a", 0, 0, 0.6935], ["S", "3a", 0, 0, 0.9302], ["S", "9b", 0.1522, 0.8478, 0.2695], ["S", "9b", 0.1524, 0.8476, 0.7695], ["S", "9b", 0.181, 0.819, 0.5227], ["S", "9b", 0.1853, 0.8147, 0.0241]], "relaxed_in": "r²SCAN", "starting_structure": "a guess, made by putting other elements into another crystal's structure, and relaxing or resizing it with learned potentials"}, "values": {"sites": {"Ag": {"Vzz_1e21_V_per_m2": -0.29, "asymmetry": 0.0}, "Mn1": {"Vzz_1e21_V_per_m2": 0.11, "asymmetry": 0.0, "Vzz_axis": "along c (towards a neighbouring S)", "isotope": "55Mn", "quadrupole_coupling_size_MHz": 0.88, "highest_NQR_line_MHz": 0.264}, "Mn2": {"Vzz_1e21_V_per_m2": 0.06, "asymmetry": 0.0, "Vzz_axis": "along c (towards a neighbouring S)", "isotope": "55Mn", "quadrupole_coupling_size_MHz": 0.501, "highest_NQR_line_MHz": 0.15}, "Mn3": {"Vzz_1e21_V_per_m2": -0.07, "asymmetry": 0.0, "Vzz_axis": "along c (towards a neighbouring S)", "isotope": "55Mn", "quadrupole_coupling_size_MHz": 0.547, "highest_NQR_line_MHz": 0.164}, "Cr1": {"Vzz_1e21_V_per_m2": -1.15, "asymmetry": 0.0, "isotope": "53Cr", "quadrupole_coupling_size_MHz": 4.16, "highest_NQR_line_MHz": 2.08}, "Cr2": {"Vzz_1e21_V_per_m2": -0.89, "asymmetry": 0.0, "isotope": "53Cr", "quadrupole_coupling_size_MHz": 3.24, "highest_NQR_line_MHz": 1.62}, "Cr3": {"Vzz_1e21_V_per_m2": 1.35, "asymmetry": 0.94, "isotope": "53Cr", "quadrupole_coupling_size_MHz": 4.88, "highest_NQR_line_MHz": 2.78}, "Cr4": {"Vzz_1e21_V_per_m2": -1.46, "asymmetry": 0.4, "isotope": "53Cr", "quadrupole_coupling_size_MHz": 5.31, "highest_NQR_line_MHz": 2.72}, "S1": {"Vzz_1e21_V_per_m2": 1.11, "asymmetry": 0.0, "isotope": "33S", "quadrupole_coupling_size_MHz": 1.87, "highest_NQR_line_MHz": 0.935}, "S2": {"Vzz_1e21_V_per_m2": 0.75, "asymmetry": 0.0, "isotope": "33S", "quadrupole_coupling_size_MHz": 1.26, "highest_NQR_line_MHz": 0.631}, "S3": {"Vzz_1e21_V_per_m2": 0.82, "asymmetry": 0.0, "isotope": "33S", "quadrupole_coupling_size_MHz": 1.38, "highest_NQR_line_MHz": 0.688}, "S4": {"Vzz_1e21_V_per_m2": 1.18, "asymmetry": 0.0, "isotope": "33S", "quadrupole_coupling_size_MHz": 1.97, "highest_NQR_line_MHz": 0.986}, "S5": {"Vzz_1e21_V_per_m2": 0.97, "asymmetry": 0.22, "isotope": "33S", "quadrupole_coupling_size_MHz": 1.63, "highest_NQR_line_MHz": 0.822}, "S6": {"Vzz_1e21_V_per_m2": 0.97, "asymmetry": 0.16, "isotope": "33S", "quadrupole_coupling_size_MHz": 1.63, "highest_NQR_line_MHz": 0.817}, "S7": {"Vzz_1e21_V_per_m2": 0.71, "asymmetry": 0.41, "isotope": "33S", "quadrupole_coupling_size_MHz": 1.19, "highest_NQR_line_MHz": 0.611}, "S8": {"Vzz_1e21_V_per_m2": 1.19, "asymmetry": 0.19, "isotope": "33S", "quadrupole_coupling_size_MHz": 2.0, "highest_NQR_line_MHz": 1.01}}}, "ground_state": {"method": "r²SCAN", "program": "dft", "energy_above_hull_meV_per_atom": 0, "magnetic_order": "ferromagnetic"}, "notes_on_the_results": {"notes": ["At Mn1, a coarser mesh of k-points changes the gradient by 16%.", "By Löwdin's projections, Mn1's d orbitals hold 5.31 electrons, and dxy + dx²−y² − (dxz + dyz)/2 − dz² is 0.00, with z along the axis of Vzz; Mn2's d orbitals hold 5.32 electrons, and dxy + dx²−y² − (dxz + dyz)/2 − dz² is 0.00, with z along the axis of Vzz; Mn3's d orbitals hold 5.31 electrons, and dxy + dx²−y² − (dxz + dyz)/2 − dz² is 0.00, with z along the axis of Vzz. These counts move charge from anions to cations, so they compare only between sites with like neighbours, and to about 0.03 electron. A positive imbalance makes Vzz more positive, but uneven p orbitals, which aren't counted, often outweigh it.", "At Ag, Cr1, Cr2, Cr3, Cr4, S1, S2, S3, S4, S5, S6, S7 and S8, a coarser mesh of k-points may change the gradient by up to a quarter, or by 0.04 × 10²¹ V/m² where it is small.", "Where the asymmetry is near 1, Vzz's sign and axis say little.", "The remaining notes are on the crystal's structure and ground state.", "The Mn ions lie on a symmetry axis and, by a rough count from the net moment, may have their d level partly filled, and no run started from a Jahn–Teller distortion that alternates from ion to ion. So r²SCAN could have missed a gap that needs such a distortion, or an order of the orbitals or charges.", "The ground state's Fermi level lies about 0.2 eV below a gap of about 1.1 eV, with 1 hole between them for every 28 atoms."]}, "run_times": {"this_property": ["r²SCAN single point with electric field gradients, 2 runs (28 atoms, spin-polarised): 90 s (108 k-points) and 2.4 min (196 k-points) on 16 vCPUs (AMD EPYC).", "r²SCAN single point (28 atoms, 196 k-points, spin-polarised): 2.6 min on 16 vCPUs (AMD EPYC).", "Together these used 1.7 vCPU-hours."]}}